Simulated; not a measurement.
{"formula": "ZrCu", "space_group": "Pnma", "property": "relaxed structure and formation energy", "method": {"name": "r²SCAN", "program": "dft", "known_error": "On alloys and other crystals with few anions or none in our tests, it missed measured formation enthalpies by 0.05 eV per atom and volumes by 1.5% on average. Its competing phases and elements may have used any of our builds. Put on one zero, their energies agreed within 0.13 meV per atom in nine of ten, but about one magnetic run in fifty ended in another state."}, "notes": ["A learned potential took the relaxation's first steps, and DFT finished it. No distortion of lower symmetry was looked for, except any that an order of spins or orbitals brings, so the crystal may be unstable against one.", "The hull is built from a list of measured and predicted phases of these elements, in the same method. Most of those were relaxed by a learned potential and then loosely by DFT, which in a few left the potential's cell as it was.", "In our tests the cohesive energies of 22 transition metals missed by 0.4 eV per atom on average, and a compound carries its elements' errors in proportion.", "The states at the Fermi level are averaged over about 0.1 eV.", "The formation energy is relative to ω-Zr (lower in r²SCAN than its usual form) and fcc Cu."], "values": {"formation_energy_eV_per_atom": -0.149, "energy_above_hull_meV_per_atom": 15, "cohesive_energy_eV_per_atom": 4.94, "band_gap_eV": 0.0, "states_at_fermi_level_per_eV_per_atom": 0.6, "unenhanced_sommerfeld_coefficient_mJ_per_K2_per_mol_of_atoms": 1.41, "density_g_per_cm3": 7.39, "volume_Å3_per_atom": 17.39, "magnetic_order": "none", "dimensions_of_bonding": 3, "is_polar": false, "nearest_neighbours_Å": {"Cu–Cu": 2.58, "Zr–Cu": 2.71}, "neighbours": {"Zr": "7 Cu at 2.71 to 2.92 Å and 8 Zr (2 at 3.23, 2 at 3.26 and 4 at 3.63 Å)", "Cu": "4 Cu (2 at 2.58 and 2 at 3.31 Å) and 7 Zr at 2.71 to 2.92 Å"}, "lowest_mixture_of_other_formulas": [{"formula": "Zr7Cu10", "space_group": "Cmce", "share_of_atoms": 0.654, "formation_energy_eV_per_atom": -0.183, "structure_is_from": "the Materials Project"}, {"formula": "Zr2Cu", "space_group": "I4/mmm", "share_of_atoms": 0.346, "formation_energy_eV_per_atom": -0.128, "structure_is_from": "the Materials Project"}], "energy_above_that_mixture_meV_per_atom": 15}, "measured": ["Measured on Cu50Zr50 (amorphous): density 7.3 g/cm³.", "Measured on Zr50Cu50 (amorphous, metallic glass): density 7.33 g/cm³."], "structure": {"cell": {"a": 6.019, "b": 4.161, "c": 5.555}, "sites": [["Zr", "4c", 0.1614, 0.25, 0.1377], ["Cu", "4c", 0.0491, 0.25, 0.6265]], "relaxed_in": "r²SCAN", "before_relaxation": {"source": "a calculated one from the Alexandria database", "space_group": "Pnma", "cell": {"a": 6.002, "b": 4.227, "c": 5.586}, "sites": [["Zr", "4c", 0.159, 0.25, 0.138], ["Cu", "4c", 0.0498, 0.25, 0.6271]]}}, "notes_on_the_results": {"notes": ["Another structure of this formula, one from the Materials Project in space group Cm, lies 7 meV per atom above the crystal.", "No lower state came from starting with parallel or opposed spins."]}, "run_times": {"relaxation_and_ground_state": ["The learned potential PET-MAD, first guess at the structure, which DFT may not use (8 atoms): 8 s on 4 vCPUs (AMD EPYC).", "r²SCAN single point, 10 runs (8 atoms): from 12 s (240 k-points, light settings) to 44 s (240 k-points, spin-polarised, light settings) on 4 vCPUs (Intel Xeon), summing to 4.5 min.", "r²SCAN single point, 2 runs (16 atoms, 144 k-points, spin-polarised, light settings): 17 to 26 s each on 16 vCPUs (Intel Xeon).", "r²SCAN relaxation (8 atoms, 280 k-points, 6 steps): 13 s on 16 vCPUs (Intel Xeon).", "r²SCAN single point with band energies (8 atoms, 350 k-points, bands at 290 k-points): 12 s on 16 vCPUs (Intel Xeon).", "Together these used 37 vCPU-minutes."]}}